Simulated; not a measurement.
{"formula": "Ta6O13(TeO3)2", "space_group": "P6_3/m", "property": "point defect", "of": {"defect": "O vacancy", "site": ["O", "12i", 0.057, 0.6324, 0.561]}, "method": {"name": "HSE06 supercell at one k-point, with the atoms held where r²SCAN+rVV10 left them after a search in PBEsol, and corrected for its size", "program": "VASP 6.6.1, with our DFT code for the band gap and the permittivities, and pydefect 0.10.1 for the correction", "known_error": "Seven anion vacancies' levels were 0.5 eV from measured ones on average."}, "notes": ["In such a compound of Ta, HSE06's gap may be too wide as well as too narrow, and the levels' depths err with it.", "The remaining notes are on the crystal's structure and ground state.", "In a wide-gap oxide of Ti, V, Nb, Ta, Mo or W, the gap in r²SCAN+rVV10 is typically 0 to 15% below the measured edge of absorption, by our tests."], "caution": "Some of these results are doubtful; see the notes after them.", "structure": {"cell": {"a": 6.228, "c": 20.575}, "sites": [["Ta", "12i", 0.0015, 0.3615, 0.1588], ["Te", "4f", "1/3", "2/3", 0.5123], ["O", "4f", "1/3", "2/3", 0.1384], ["O", "4f", "1/3", "2/3", 0.6672], ["O", "6h", 0.036, 0.415, 0.25], ["O", "12i", 0.0007, 0.7536, 0.1567], ["O", "12i", 0.057, 0.6324, 0.561]], "relaxed_in": "r²SCAN+rVV10", "starting_structure": "a guess, made by putting other elements into another crystal's structure, and relaxing or resizing it with learned potentials"}, "values": {"host_band_gap_eV": 4.33, "stable_charges": [2, 0], "transition_levels": [{"charges": "+2/0", "above_valence_band_eV": 2.56, "below_conduction_band_eV": 1.77}]}, "ground_state": {"method": "r²SCAN+rVV10", "program": "our DFT code", "energy_above_hull_meV_per_atom": 0, "magnetic_order": "none"}, "notes_on_the_results": {"notes": ["Charges from +2 to −2 were calculated, in a supercell of 162 atoms whose images lie 10.8 Å apart. There, at one mean-value k-point, away from Γ, VASP relaxed 14 defect structures with PBEsol, and then, with r²SCAN+rVV10, the best at each charge that the defect held. A relaxation stops, often at its first step in the second functional, once it is predicted to gain under 4 meV more in the first or 8 meV in the second, and that gain is counted. One that runs out of steps may have up to 50 meV left. The size correction (after Kumagai and Oba) uses a static permittivity of 25 to 31 by axis. Of three sites it is on the one that is lowest at a charge of +2, by 0.13 and 0.39 eV in PBEsol. Its other charges were started only there, and on another site its levels may differ. Of the five sites that O has, only three were calculated.", "VASP then ran HSE06 on three of the defect's structures and on the perfect cell, with the atoms held. Those are the states that were stable in r²SCAN or might become so, and the hybrid hasn't tested any other charge. The valence-band top is the perfect cell's highest level, moved by r²SCAN's step from its k-point to the true top, and the gap of 4.3 eV is HSE06's by our DFT code. These values leave out spin–orbit coupling, which narrows the ground state's gap by 0.05 eV.", "As the Fermi level rises through the gap, the defect's charge goes from +2 to 0. (+2/0) lies 2.56 eV above the valence-band top and 1.77 eV below the conduction-band bottom. It takes more than one electron at once (negative U), and there the charge +1 lies 0.15 eV higher. No negative state was found to be stable in the gap.", "Counting from the valence-band top, the study from r²SCAN+rVV10's energies, in the same gap, has (+2/0) at 2.48 eV.", "At a charge of +2, its nearest Te (at first 1.91 Å away) moves about 0.45 Å outwards, and its nearest Ta (at first 2.05 Å away) moves about 0.2 Å outwards. At a charge of 0, its nearest Te (at first 1.91 Å away) moves about 0.3 Å inwards, and its nearest Ta (at first 2.05 Å away) moves about 0.1 Å outwards.", "At a charge of +2, HSE06 leaves a force of 0.7 eV/Å, net of any in the perfect cell, on an atom, so that state might gain up to some tenths of an eV by relaxing."]}, "run_times": {"this_property": ["Our DFT code, r²SCAN single point, 2 runs (54 atoms): 13 s (32 k-points) and 17 s (72 k-points) on 16 vCPUs.", "Our DFT code, r²SCAN single point with band energies, 4 runs (54 atoms): from 15 s (50 k-points, bands at 4 k-points) to 25 s (32 k-points, bands at 25 k-points) on 16 vCPUs (AMD EPYC), summing to 86 s.", "Our DFT code, HSE06 single point with band energies (54 atoms, 9 k-points, bands at 3 k-points): 2.7 min on 32 vCPUs (AMD EPYC).", "Our DFT code, r²SCAN DFPT Γ-point phonons, permittivity and Born charges with their ground state (54 atoms, 32 k-points, further k-points of its own for the field's response): 5.2 min on 16 vCPUs (AMD EPYC).", "pydefect, finite-size charge corrections, 15 runs: 2 to 5 s each on 4 vCPUs, summing to 49 s.", "Its runs, timed or not, include those on the perfect crystal, and the semilocal search for the defect's structures."]}}